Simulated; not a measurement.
{"property": "formation energy and charge levels of a defect in a 2D semiconductor or insulator", "host": "monolayer PtSe₂ (1T)", "formula": "PtSe2", "defect": "Mn on a site of Pt", "symbol": "Mn_Pt", "series": ["Atoms on a site of Pt, in monolayer PtSe₂, with what is put in changing", "Monolayers with Mn on the site of a cation, with the host changing"], "method": "Plane-wave PAW DFT in our DFT code, on a free-standing monolayer that repeats only in its plane, with no symmetry and no vibrations. r²SCAN+rVV10 made 65 rough relaxations in a cell of 36 sites at one k-point, from different sites, remade bonds, random moves and net spins, and from the lowest neutral shapes among 120 relaxations in the learned potential PET-MAD and in another. r²SCAN+rVV10 relaxed the lowest few at each charge in the main cell of 75 sites at Γ, and HSE06, which has no dispersion here, relaxed the lowest few of those, and each charge's shape at the next. r²SCAN+rVV10 also tried HSE06's lowest. rev-vdW-DF2 relaxed only r²SCAN+rVV10's lowest, or failing that HSE06's. Each of these three functionals has its own lattice, which is held. Forces were brought under 0.025 eV/Å. The charges from −2 to +2 were tried. The screened hybrid is a single point on HSE06's structure. It is r²SCAN with a share of exact exchange that follows the sheet's calculated screening, from 6% at short range to 100% at long range. Spin–orbit coupling is only in the values that name it, which are single points with any moment along the normal. Each listed charge's lowest state in the main cell was tested by our DFT code's search for lower electronic states. A charged cell is corrected to a lone defect by our own form of the dielectric-slab correction (after Komsa and others, Phys. Rev. X 4, 031044), with r²SCAN+rVV10's static polarisabilities and the far atoms' potentials.", "lab_check_and_known_error": "This kind missed its lab check for levels, sites and ionisation energies, and passed it for the type of doping. The levels were measured by tunnelling in Mo and W dichalcogenides on substrates, while these sheets are free, and are themselves uncertain by 0.1 to 0.35 eV. With spin–orbit shifts added, HSE06's one-electron levels missed 21 measured depths by 0.30 eV on average (14% of the gap, against a mark of 10%), mostly by being shallower, and ordered 87% of clearly different pairs rightly. Its charge transition levels missed 12 by 0.29 eV (15%), the screened hybrid's by 0.27 (14%), and both ordered only 55% rightly. HSE06 had the measured type of doping in 24 of 26 cases, and the site, shape or spin in 10 of 14, some of them measured on thicker crystals, and two hosts' ionisation energies missed by 3% on average. Before doubtful measurements were set aside those were 25 of 29, 10 of 15 and, for three hosts, 6%. No formation energy was checked against a measurement. In r²SCAN+rVV10, and mostly in Mo and W dichalcogenides, a cell about twice as large moved formation energies and levels by 0.02 eV on average (under 1% of the mean energy or gap), though a shallow carrier's can move by 0.2. In that functional VASP repeated 49 formation energies to 0.02 eV on average (0.7% of their mean size), and 99 levels to under 0.01 eV (0.3% of the gap). In 59 cases from across this kind, a search with three times the starts found an HSE06 state that was over 0.1 eV lower (4% of a typical gap) at 10 of 195 charges, by up to 0.85 eV, though at none in a Mo or W dichalcogenide.", "definitions": "A defect counts as named while its guests stay near their sites and no other atom leaves its own by most of a bond. Other defects of the same atoms, such as swaps, weren't searched in full. Charge transition levels are thermodynamic, between the lowest shapes and spins found at each charge, and include the weakly screened energy of charging a sheet in vacuum. Of the band gaps, only the screened hybrid's and G₀W₀'s have that energy too, so a level just beyond another method's edge (a negative depth) can be inside a free sheet's gap. The screened hybrid's depths can be a few tenths of an eV too large, as its gap is mostly wider than G₀W₀'s and lacks spin–orbit coupling. A substrate or a dielectric would narrow the gap, and make donors and acceptors shallower. A carrier spreads over the cell if its mean weight on the outer half of the atoms is over 60% of that on all. A charge that is only such a carrier isn't counted, and a method that doesn't hold a charge has no value for its levels. A defect that is positive at mid-gap acts as a donor, and one that is negative as an acceptor, while a neutral one may still be a deep trap. There two charges are given where a level lies within 0.1 eV, and a neutral defect's spread carrier counts as given up. The screening length is 2π times the in-plane polarisability. One-electron levels are Kohn–Sham eigenvalues above that method's valence band, aligned by the far atoms with no charge correction. They're among the ten bands on either side of the last filled one, less those that spread over the cell. Without spin or spin–orbit coupling each holds two electrons. HSE06's solid reservoirs have r²SCAN+rVV10's cells, which are scaled to its own minimum unless they hold layers, chains or molecules. In a limit that is rich in one of the host's elements, the monolayer sets the other's, and no further compound is considered. A method in which the monolayer is unstable against its elements has no such limits. Heights count from the bent sheet, and nearest atoms are in Å from the defect's middle, with z along the normal. Moments are Hirshfeld's. A small v is a vacancy.", "notes": ["HSE06 suits metals poorly, so its formation energies that rest on metallic Pt are less sure, though the levels don't rest on that. In HSE06, r²SCAN+rVV10 and rev-vdW-DF2 that metal has a cohesion of about 4.9, 6.1 and 5.9 eV an atom.", "The functionals differ over magnetic metals, and HSE06 suits them least, so formation energies from metallic Mn are less sure, though the levels don't rest on that. In HSE06, r²SCAN+rVV10 and rev-vdW-DF2 that metal has 4.0, 2.8 and 0.5 μB, and a cohesion of 2.3, 3.3 and 4.0 eV an atom.", "Mn_Pt(+1) has opposed moments in HSE06, which favours them, so it may be a broken-symmetry stand-in for the true spin state.", "At the charge +2, HSE06 didn't hold a further hole at the defect.", "In the screened hybrid the charge +1 is stable over less than 0.15 eV, which is within the method's error."], "host_values": {"lattice_constants_Å": {"HSE06": [3.692], "r²SCAN+rVV10": [3.684], "rev-vdW-DF2": [3.719]}, "bonds_in_HSE06_Å": {"Pt–Se": [2.5]}, "band_gap_eV": {"HSE06": 1.98, "screened hybrid": 2.47, "r²SCAN+rVV10": 1.57, "rev-vdW-DF2": 1.3, "r²SCAN+rVV10 with spin–orbit coupling": 1.4, "G₀W₀ from r²SCAN, on HSE06's structure": 2.35}, "valence_band_from_the_vacuum_eV": {"HSE06": -6.13, "screened hybrid": -6.44, "r²SCAN+rVV10": -5.95, "rev-vdW-DF2": -5.86, "r²SCAN+rVV10 with spin–orbit coupling": -5.75}, "static_screening_length_in_r²SCAN+rVV10_Å": 45.9, "formation_energy_eV_per_formula_unit": {"HSE06": -1.55, "r²SCAN+rVV10": -1.06, "rev-vdW-DF2": -0.88}}, "formation_energy_when_neutral_eV": {"from α-Mn and fcc Pt": {"HSE06": -0.16, "r²SCAN+rVV10": -0.69, "rev-vdW-DF2": -0.02}, "on the two limits": "They are lower bounds, since a guest's own compounds with the host's elements may form first, which can raise them by several eV.", "Pt-rich, with Mn from α-Mn": {"HSE06": -0.16, "r²SCAN+rVV10": -0.69, "rev-vdW-DF2": -0.02}, "Se-rich, with Mn from α-Mn": {"HSE06": -1.71, "r²SCAN+rVV10": -1.75, "rev-vdW-DF2": -0.9}}, "charge_with_the_Fermi_level_at_mid_gap": {"HSE06": "0", "screened hybrid": "0", "r²SCAN+rVV10": "0", "rev-vdW-DF2": "0"}, "charges_stable_within_the_gap": {"HSE06": [0, -1], "screened hybrid": [1, 0, -1]}, "charge_transition_levels": [{"transition": "(+1/0)", "caution": "Some of these results are doubtful; see the notes after them.", "from_the_vacuum_eV": {"HSE06": -6.33, "screened hybrid": -6.32}, "above_the_valence_band_eV": {"HSE06": -0.19, "screened hybrid": 0.12}, "below_the_conduction_band_eV": {"HSE06": 2.17, "screened hybrid": 2.35}, "notes_on_the_results": {"caution": ["The defect overlaps its images, so this value depends on the cell's size."]}}, {"transition": "(0/-1)", "from_the_vacuum_eV": {"HSE06": -4.76, "screened hybrid": -4.57, "r²SCAN+rVV10": -4.44, "rev-vdW-DF2": -4.33, "r²SCAN+rVV10 with spin–orbit coupling": -4.45}, "above_the_valence_band_eV": {"HSE06": 1.38, "screened hybrid": 1.87, "r²SCAN+rVV10": 1.51, "rev-vdW-DF2": 1.53, "r²SCAN+rVV10 with spin–orbit coupling": 1.3}, "below_the_conduction_band_eV": {"HSE06": 0.6, "screened hybrid": 0.61, "r²SCAN+rVV10": 0.07, "rev-vdW-DF2": -0.23, "r²SCAN+rVV10 with spin–orbit coupling": 0.09}}, {"transition": "(-1/-2)", "from_the_vacuum_eV": {"HSE06": -3.82, "screened hybrid": -3.68, "r²SCAN+rVV10": -3.61, "rev-vdW-DF2": -3.6, "r²SCAN+rVV10 with spin–orbit coupling": -3.61}, "above_the_valence_band_eV": {"HSE06": 2.31, "screened hybrid": 2.76, "r²SCAN+rVV10": 2.34, "rev-vdW-DF2": 2.26, "r²SCAN+rVV10 with spin–orbit coupling": 2.14}, "below_the_conduction_band_eV": {"HSE06": -0.33, "screened hybrid": -0.29, "r²SCAN+rVV10": -0.77, "rev-vdW-DF2": -0.96, "r²SCAN+rVV10 with spin–orbit coupling": -0.75}}], "agreement_of_the_methods": "HSE06, r²SCAN+rVV10 and rev-vdW-DF2 agree on the sign of the formation energy from the elements, and span 0.67 eV, or 97% of the largest. HSE06, screened hybrid, r²SCAN+rVV10 and rev-vdW-DF2 agree on its charge at mid-gap. From the vacuum, the 2 functionals' (+1/0) levels span 0.01 eV, or 1% of HSE06's gap. From the vacuum, the 4 functionals' (0/-1) levels span 0.43 eV, or 22% of HSE06's gap. From the vacuum, the 4 functionals' (-1/-2) levels span 0.22 eV, or 11% of HSE06's gap.", "states": [{"charge": 1, "method": "HSE06", "net_spin_μB": 2, "structure": "One Mn lies on a site of Pt, with 6 Se at 2.51 (×2) and 2.54 (×4) Å.", "largest_moments_μB": ["Mn 3.69", "Se -0.20", "Se -0.20", "Se -0.19", "Se -0.19", "Se -0.17", "Se -0.17"], "Bader_charges_e": ["Mn +1.15"], "one_electron_levels_in_the_gap_eV": {"HSE06": ["0.22: up, empty, 86% on Se, 11% on Pt", "1.33: up, empty, 70% on Se, 21% on Mn, 10% on Pt", "1.39: up, empty, 69% on Se, 21% on Mn, 10% on Pt"]}, "charge_correction_eV": 0.69, "nearest_atoms": ["Mn 0.00 0.00 0.00", "Se -0.01 -2.13 -1.33", "Se 0.01 2.13 1.33", "Se 1.84 1.09 -1.35", "Se -1.84 -1.09 1.35", "Se -1.85 1.08 -1.37", "Se 1.85 -1.08 1.37", "Pt -3.66 -0.01 -0.02", "Pt 3.66 0.01 0.01", "Pt -1.83 3.18 -0.03", "Pt 1.83 -3.19 0.03", "Pt 1.84 3.20 -0.01", "Pt -1.84 -3.20 0.01"]}, {"charge": 0, "method": "HSE06", "net_spin_μB": 3, "structure": "One Mn lies on a site of Pt, with 6 Se at 2.52 Å.", "largest_moments_μB": ["Mn 3.66", "Se -0.13", "Se -0.13", "Se -0.13", "Se -0.13", "Se -0.13", "Se -0.13"], "Bader_charges_e": ["Mn +1.17"], "one_electron_levels_in_the_gap_eV": {"HSE06": ["1.45 (×2): up, empty, 68% on Se, 21% on Mn, 11% on Pt"], "r²SCAN+rVV10 with spin–orbit coupling": ["1.10 (×2): empty", "1.38: empty"]}, "nearest_atoms": ["Mn 0.00 0.00 0.00", "Se 0.00 2.14 1.33", "Se 1.85 1.07 -1.33", "Se 0.00 -2.14 -1.33", "Se -1.85 1.07 -1.33", "Se 1.85 -1.07 1.33", "Se -1.85 -1.07 1.33", "Pt -1.84 3.19 0.00", "Pt 1.84 -3.19 0.00", "Pt 3.68 0.00 0.00", "Pt 1.84 3.19 0.00", "Pt -3.68 0.00 0.00", "Pt -1.84 -3.19 0.00"]}, {"charge": -1, "method": "HSE06", "net_spin_μB": 4, "structure": "One Mn lies on a site of Pt, with 6 Se at 2.53 (×4) and 2.73 (×2) Å.", "largest_moments_μB": ["Mn 4.07", "Se -0.09", "Se -0.09", "Se -0.09", "Se -0.09", "Se 0.06", "Se 0.06"], "Bader_charges_e": ["Mn +1.20"], "one_electron_levels_in_the_gap_eV": {"HSE06": ["0.14: up, filled, 86% on Se, 12% on Pt", "0.24: up, filled, 84% on Se, 13% on Pt", "0.67: up, filled, 76% on Se, 15% on Mn, 9% on Pt", "1.64: up, empty, 65% on Se, 21% on Mn, 14% on Pt", "0.27: down, filled, 84% on Se, 13% on Pt"], "r²SCAN+rVV10 with spin–orbit coupling": ["0.22 (×2): filled", "0.83: filled", "1.21: empty"]}, "charge_correction_eV": 0.77, "nearest_atoms": ["Mn 0.00 0.00 0.00", "Se -1.88 -1.06 1.32", "Se -0.03 2.16 1.32", "Se 1.89 1.06 -1.32", "Se 0.03 -2.16 -1.32", "Se -2.00 1.16 -1.44", "Se 2.00 -1.16 1.44", "Pt 1.84 3.19 0.00", "Pt -1.84 -3.19 0.00", "Pt -1.86 3.20 -0.02", "Pt 3.70 -0.01 0.02", "Pt -3.70 0.01 -0.02", "Pt 1.86 -3.20 0.02"]}, {"charge": -2, "method": "HSE06", "net_spin_μB": 5, "structure": "One Mn lies on a site of Pt, with 6 Se at 2.68 Å.", "largest_moments_μB": ["Mn 4.50"], "Bader_charges_e": ["Mn +1.18"], "one_electron_levels_in_the_gap_eV": {"HSE06": ["0.03: up, filled, 90% on Se, 8% on Pt", "0.36 (×2): up, filled, 82% on Se, 14% on Pt", "0.93 (×2): up, filled, 72% on Se, 18% on Mn, 10% on Pt", "0.04: down, filled, 90% on Se, 7% on Pt", "0.39 (×2): down, filled, 82% on Se, 15% on Pt"], "r²SCAN+rVV10 with spin–orbit coupling": ["0.16 (×2): filled", "0.34 (×2): filled", "1.01 (×2): filled"]}, "charge_correction_eV": 3.07, "nearest_atoms": ["Mn 0.00 0.00 0.00", "Se 0.00 2.29 1.39", "Se 1.99 -1.15 1.39", "Se -1.99 -1.15 1.39", "Se 1.99 1.15 -1.39", "Se 0.00 -2.29 -1.39", "Se -1.99 1.15 -1.39", "Pt 1.85 -3.21 0.00", "Pt 3.71 0.00 0.00", "Pt 1.85 3.21 0.00", "Pt -1.85 -3.21 0.00", "Pt -1.85 3.21 0.00", "Pt -3.71 0.00 0.00"]}], "lowest_neutral_shapes_of_the_search": [{"method": "r²SCAN+rVV10, roughly, in the small cell", "above_the_lowest_eV": 0.0, "net_spin_μB": 3, "structure": "One Mn lies on a site of Pt, with 6 Se at 2.50 Å."}, {"method": "r²SCAN+rVV10, roughly, in the small cell", "above_the_lowest_eV": 0.82, "net_spin_μB": 5, "structure": "One Mn lies on a site of Pt, with 6 Se at 2.51 (×4), 2.76 and 2.79 Å."}], "run_times": ["r²SCAN+rVV10 single point in our DFT code (36 atoms): 16 s on 4 vCPUs (AMD EPYC).", "r²SCAN+rVV10 rough relaxations of the search, up to eight in turn, in our DFT code, 16 runs (36 atoms): 39 to 1,237 s each on 4 vCPUs (AMD EPYC 9755).", "relaxations with a learned potential, and not DFT (36 atoms): 3 s on one shared H100.", "relaxations with the learned potential PET-MAD, and not DFT (36 atoms): 78 s on 16 vCPUs (AMD EPYC).", "r²SCAN+rVV10 single point in our DFT code, 5 runs (75 atoms): 33 to 149 s each on 16 vCPUs (AMD EPYC, AMD EPYC 9755, Intel Xeon 6975P-C).", "r²SCAN+rVV10 relaxation in our DFT code, 10 runs (75 atoms): 162 to 352 s each on 16 vCPUs (AMD EPYC 9755, Intel Xeon 6975P-C, Intel Xeon Platinum 8259CL).", "HSE06 single point in our DFT code (75 atoms): 15 s on one H200.", "HSE06 relaxation in our DFT code, 11 runs (75 atoms): 14 to 29 s each on one H100.", "HSE06 search for a lower electronic state in our DFT code, 4 runs (75 atoms): 33 to 46 s each on one H100.", "screened hybrid single point in our DFT code (75 atoms): 23 s on one H200.", "screened hybrid single point with a search for a lower electronic state in our DFT code, 4 runs (75 atoms): 84 to 100 s each on one H100.", "rev-vdW-DF2 single point in our DFT code (75 atoms): 21 s on 16 vCPUs (AMD EPYC).", "rev-vdW-DF2 relaxation with a search for a lower electronic state in our DFT code, 4 runs (75 atoms): 161 to 191 s each on 16 vCPUs (AMD EPYC 9755, Intel Xeon 6975P-C).", "r²SCAN+rVV10 search for a lower electronic state in our DFT code, 3 runs (75 atoms): 337 to 359 s each on 16 vCPUs (AMD EPYC 9755).", "r²SCAN+rVV10 spin–orbit single point in our DFT code (75 atoms): 12 s on one H100.", "r²SCAN+rVV10 spin–orbit single point with a search for a lower electronic state in our DFT code, 3 runs (75 atoms): 29 to 30 s each on one H100."]}